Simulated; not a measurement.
{"formula": "VSe2", "space_group": "P-3m1", "property": "a calculation that gave no result", "of": "the optical frequencies, with the atoms that move in each", "method": {"name": "lattice dynamics at Γ, starting from the crystal as relaxed in r²SCAN+rVV10", "program": "our DFT code", "in_general": "The harmonic frequencies at the zone centre of the primitive cell are calculated in the ground state's own method and magnetic order, for a metal or an insulator. They leave out the longitudinal shift, anharmonicity and the rest of the zone, so they can't show that a crystal is stable. Against 15 or more crystals' measurements, r²SCAN's and HSE06's highest frequency was typically 2 or 3% off, more if soft. Our DFT code gives the force constants, or VASP the forces on displaced atoms, from which our own scripts take them. The scripts impose the crystal's symmetry and the acoustic sum rule, and find the modes."}, "notes": ["Its times may leave out other runs that it had begun."], "structure": {"cell": {"a": 3.407, "c": 6.127}, "sites": [["V", "1a", 0, 0, 0], ["Se", "2d", "1/3", "2/3", 0.2498]], "relaxed_in": "r²SCAN+rVV10", "starting_structure": "a calculated one from the Materials Project"}, "notes_on_the_results": {"notes": ["The electrons, or their response, did not reach self-consistency."]}, "run_times": {"this_calculation": ["Our DFT code, r²SCAN+rVV10 finite-difference Γ-point phonons with their ground state, with its SCF unconverged, 2 runs (3 atoms, 3,993 k-points, spin-polarised): 14 to 15 min each on 16 vCPUs."]}}